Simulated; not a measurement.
{"formula": "Pb2(SO4)F2", "space_group": "C2/c", "property": "infrared spectrum", "method": {"name": "r²SCAN, from the harmonic vibrations at Γ and the Born charges", "program": "dft", "known_error": "In our tests of r²SCAN on 200 measured infrared and Raman lines of 41 crystals, half of the frequencies were within 1.6% and nine in ten within 7%, soft ones worst, but no intensity was compared with a measurement."}, "notes": ["By symmetry, the optical modes are 13Ag + 14Bg, seen in Raman spectra alone; and 12Au + 12Bu, seen in infrared spectra alone.", "Only a few kinds of bond are examined in naming a mode's motion, so it may also stretch others.", "The lines are at their harmonic, transverse frequencies. Stability away from Γ wasn't calculated. Intensities are areas, averaged over directions and for a mole of the formula as it's written. A relative one has the largest as 100, and is null where symmetry forbids the line. Brackets give the direction of the field that is absorbed. Only the main shares of the kinetic energy are given.", "The values leave out spin–orbit coupling.", "The remaining notes are on the crystal's structure and ground state.", "The gap in r²SCAN is typically 20 to 30% too narrow, by our tests.", "With spin–orbit coupling a gap in r²SCAN is usually too narrow, so it needn't be nearer the real one than the gap without."], "caution": "Some of these results are doubtful; see the notes after them.", "structure": {"cell": {"a": 14.317, "b": 4.434, "c": 8.643, "beta": 107.91}, "sites": [["Pb", "8f", 0.155, -0.0118, 0.0765], ["S", "4e", 0, 0.5463, 0.25], ["O", "8f", -0.0054, 0.2562, 0.6077], ["O", "8f", 0.0899, 0.3609, 0.2874], ["F", "8f", 0.2471, 0.4677, 0.1209]], "relaxed_in": "r²SCAN", "starting_structure": "a measured one from the Crystallography Open Database"}, "values": {"infrared_active_lines": 24, "strongest_line_cm-1": 1057, "its_intensity_km_per_mol": 1492, "total_intensity_km_per_mol": 5928, "highest_polar_longitudinal_frequency_cm-1": 1179, "lines": [{"frequency_cm-1": 40, "symmetry": "Bu (⊥ b)", "relative_intensity": 4, "raman_active": false, "kinetic_energy": "Pb 84%"}, {"frequency_cm-1": 43, "symmetry": "Au (∥ b)", "relative_intensity": 0, "raman_active": false, "kinetic_energy": "Pb 92%"}, {"frequency_cm-1": 46, "symmetry": "Ag", "relative_intensity": null, "raman_active": true, "kinetic_energy": "Pb 99%"}, {"frequency_cm-1": 56, "symmetry": "Bg", "relative_intensity": null, "raman_active": true, "kinetic_energy": "Pb 98%"}, {"frequency_cm-1": 58, "symmetry": "Bg", "relative_intensity": null, "raman_active": true, "kinetic_energy": "Pb 80%"}, {"frequency_cm-1": 59, "symmetry": "Ag", "relative_intensity": null, "raman_active": true, "kinetic_energy": "Pb 99%"}, {"frequency_cm-1": 83, "symmetry": "Au (∥ b)", "relative_intensity": 17, "raman_active": false, "kinetic_energy": "O 48%, Pb 32%, S 18%", "motion": "shifts SO₄ groups"}, {"frequency_cm-1": 83, "symmetry": "Bu (⊥ b)", "relative_intensity": 21, "raman_active": false, "kinetic_energy": "O 42%, Pb 36%, S 17%", "motion": "shifts SO₄ groups"}, {"frequency_cm-1": 87, "symmetry": "Bg", "relative_intensity": null, "raman_active": true, "kinetic_energy": "O 37%, F 35%, Pb 17%"}, {"frequency_cm-1": 93, "symmetry": "Bu (⊥ b)", "relative_intensity": 10, "raman_active": false, "kinetic_energy": "O 70%"}, {"frequency_cm-1": 99, "symmetry": "Bg", "relative_intensity": null, "raman_active": true, "kinetic_energy": "Pb 75%"}, {"frequency_cm-1": 101, "symmetry": "Ag", "relative_intensity": null, "raman_active": true, "kinetic_energy": "O 51%, Pb 26%"}, {"frequency_cm-1": 103, "symmetry": "Bu (⊥ b)", "relative_intensity": 16, "raman_active": false, "kinetic_energy": "O 66%"}, {"frequency_cm-1": 106, "symmetry": "Bg", "relative_intensity": null, "raman_active": true, "kinetic_energy": "O 56%, S 20%, Pb 20%", "motion": "shifts SO₄ groups"}, {"frequency_cm-1": 115, "symmetry": "Au (∥ b)", "relative_intensity": 3, "raman_active": false, "kinetic_energy": "Pb 87%"}, {"frequency_cm-1": 117, "symmetry": "Ag", "relative_intensity": null, "raman_active": true, "kinetic_energy": "O 42%, Pb 38%, F 18%"}, {"frequency_cm-1": 128, "symmetry": "Bg", "relative_intensity": null, "raman_active": true, "kinetic_energy": "O 68%, F 18%"}, {"frequency_cm-1": 142, "symmetry": "Ag", "relative_intensity": null, "raman_active": true, "kinetic_energy": "O 39%, Pb 36%"}, {"frequency_cm-1": 148, "symmetry": "Au (∥ b)", "relative_intensity": 4, "raman_active": false, "kinetic_energy": "F 70%, O 27%"}, {"frequency_cm-1": 159, "symmetry": "Bu (⊥ b)", "relative_intensity": 12, "raman_active": false, "kinetic_energy": "O 85%", "motion": "turns SO₄ groups"}, {"frequency_cm-1": 162, "symmetry": "Au (∥ b)", "relative_intensity": 7, "raman_active": false, "kinetic_energy": "O 56%, F 39%", "motion": "turns SO₄ groups"}, {"frequency_cm-1": 167, "symmetry": "Ag", "relative_intensity": null, "raman_active": true, "kinetic_energy": "F 85%"}, {"frequency_cm-1": 176, "symmetry": "Bu (⊥ b)", "relative_intensity": 2, "raman_active": false, "kinetic_energy": "F 95%"}, {"frequency_cm-1": 186, "symmetry": "Bu (⊥ b)", "relative_intensity": 11, "raman_active": false, "kinetic_energy": "F 75%, O 20%"}, {"frequency_cm-1": 190, "symmetry": "Bg", "relative_intensity": null, "raman_active": true, "kinetic_energy": "O 72%, F 19%", "motion": "turns SO₄ groups"}, {"frequency_cm-1": 203, "symmetry": "Au (∥ b)", "relative_intensity": 8, "raman_active": false, "kinetic_energy": "F 85%"}, {"frequency_cm-1": 207, "symmetry": "Bg", "relative_intensity": null, "raman_active": true, "kinetic_energy": "F 50%, O 49%"}, {"frequency_cm-1": 214, "symmetry": "Ag", "relative_intensity": null, "raman_active": true, "kinetic_energy": "F 90%"}, {"frequency_cm-1": 221, "symmetry": "Bg", "relative_intensity": null, "raman_active": true, "kinetic_energy": "F 82%"}, {"frequency_cm-1": 239, "symmetry": "Ag", "relative_intensity": null, "raman_active": true, "kinetic_energy": "F 84%, O 16%"}, {"frequency_cm-1": 239, "symmetry": "Au (∥ b)", "relative_intensity": 2, "raman_active": false, "kinetic_energy": "F 89%"}, {"frequency_cm-1": 266, "symmetry": "Bg", "relative_intensity": null, "raman_active": true, "kinetic_energy": "F 82%"}, {"frequency_cm-1": 273, "symmetry": "Bu (⊥ b)", "relative_intensity": 6, "raman_active": false, "kinetic_energy": "F 77%"}, {"frequency_cm-1": 431, "symmetry": "Au (∥ b)", "relative_intensity": 0, "raman_active": false, "kinetic_energy": "O 100%", "motion": "bends SO₄ groups"}, {"frequency_cm-1": 446, "symmetry": "Ag", "relative_intensity": null, "raman_active": true, "kinetic_energy": "O 100%", "motion": "bends SO₄ groups"}, {"frequency_cm-1": 462, "symmetry": "Ag", "relative_intensity": null, "raman_active": true, "kinetic_energy": "O 100%", "motion": "bends SO₄ groups"}, {"frequency_cm-1": 482, "symmetry": "Au (∥ b)", "relative_intensity": 0, "raman_active": false, "kinetic_energy": "O 97%", "motion": "bends SO₄ groups"}, {"frequency_cm-1": 576, "symmetry": "Au (∥ b)", "relative_intensity": 5, "raman_active": false, "kinetic_energy": "O 73%, S 27%", "motion": "bends SO₄ groups"}, {"frequency_cm-1": 578, "symmetry": "Ag", "relative_intensity": null, "raman_active": true, "kinetic_energy": "O 73%, S 27%", "motion": "bends SO₄ groups"}, {"frequency_cm-1": 599, "symmetry": "Bu (⊥ b)", "relative_intensity": 7, "raman_active": false, "kinetic_energy": "O 74%, S 26%", "motion": "bends SO₄ groups"}, {"frequency_cm-1": 614, "symmetry": "Bg", "relative_intensity": null, "raman_active": true, "kinetic_energy": "O 80%, S 20%", "motion": "bends SO₄ groups"}, {"frequency_cm-1": 615, "symmetry": "Bg", "relative_intensity": null, "raman_active": true, "kinetic_energy": "O 80%, S 20%", "motion": "bends SO₄ groups"}, {"frequency_cm-1": 621, "symmetry": "Bu (⊥ b)", "relative_intensity": 7, "raman_active": false, "kinetic_energy": "O 81%, S 19%", "motion": "bends SO₄ groups"}, {"frequency_cm-1": 972, "symmetry": "Ag", "relative_intensity": null, "raman_active": true, "kinetic_energy": "O 98%", "motion": "stretches S–O symmetrically"}, {"frequency_cm-1": 972, "symmetry": "Au (∥ b)", "relative_intensity": 3, "raman_active": false, "kinetic_energy": "O 99%", "motion": "stretches S–O symmetrically"}, {"frequency_cm-1": 1014, "symmetry": "Bu (⊥ b)", "relative_intensity": 88, "raman_active": false, "kinetic_energy": "O 56%, S 44%", "motion": "stretches S–O antisymmetrically"}, {"frequency_cm-1": 1056, "symmetry": "Ag", "relative_intensity": null, "raman_active": true, "kinetic_energy": "O 58%, S 42%", "motion": "stretches S–O antisymmetrically"}, {"frequency_cm-1": 1057, "symmetry": "Au (∥ b)", "relative_intensity": 100, "raman_active": false, "kinetic_energy": "O 56%, S 44%", "motion": "stretches S–O antisymmetrically"}, {"frequency_cm-1": 1082, "symmetry": "Bg", "relative_intensity": null, "raman_active": true, "kinetic_energy": "O 54%, S 46%", "motion": "stretches S–O antisymmetrically"}, {"frequency_cm-1": 1113, "symmetry": "Bg", "relative_intensity": null, "raman_active": true, "kinetic_energy": "O 54%, S 46%", "motion": "stretches S–O antisymmetrically"}, {"frequency_cm-1": 1130, "symmetry": "Bu (⊥ b)", "relative_intensity": 65, "raman_active": false, "kinetic_energy": "O 54%, S 46%", "motion": "stretches S–O antisymmetrically"}]}, "ground_state": {"method": "r²SCAN", "program": "dft", "energy_above_hull_meV_per_atom": 0, "magnetic_order": "none"}, "notes_on_the_results": {"notes": ["The second strongest line, at 1014 cm⁻¹, is 88% as strong as the strongest, so a small error could make them change places.", "The Born charges, as means over directions and each element's atoms, are 3.39 for Pb, 4.10 for S, −1.88 for O and −1.69 for F. A line's dipole needn't follow from the mean Born charges, since their principal values run from −3.22 to −0.94 for O."]}, "run_times": {"this_property": ["r²SCAN DFPT Γ-point phonons, permittivity and Born charges with their ground state (18 atoms, 36 k-points, further k-points of its own for the field's response): 27 s on 16 vCPUs (AMD EPYC)."]}}